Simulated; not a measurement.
{"formula": "Ag2HgI4", "space_group": "P-42m", "property": "self-trapping of a carrier as a small polaron", "of": {"carrier": "hole"}, "method": {"name": "r²SCAN+rVV10 supercell at one k-point, searched from several distortions in PBEsol, with the carrier's self-interaction avoided by taking its energy from an orbital of the distorted, neutral cell and its forces from a run with a twentieth of it", "program": "VASP 6.6.1, with our DFT code for the permittivities", "known_error": "In 34 cases in oxides and halides, of which only three were free holes, it agreed with measurement on whether a carrier traps itself."}, "notes": ["A starting distortion around a single atom was calculated for I and Ag, and for no other element.", "The values leave out spin–orbit coupling.", "The remaining notes are on the crystal's structure and ground state.", "r²SCAN+rVV10 puts Cu's and Ag's filled d levels too high, so such a compound's gap is typically 1 to 2 eV too narrow, and can close.", "With spin–orbit coupling a gap in r²SCAN+rVV10 is usually too narrow, so it needn't be nearer the real one than the gap without."], "caution": "Some of these results are doubtful; see the notes after them.", "values": {"trapping_energy_eV": 0.0}, "structure": {"cell": {"a": 6.369, "c": 6.322}, "sites": [["Ag", "2e", 0.5, 0, 0], ["Hg", "1b", 0.5, 0.5, 0.5], ["I", "4n", 0.2319, 0.2319, 0.2668]], "relaxed_in": "r²SCAN+rVV10", "starting_structure": "a calculated one from the Materials Project"}, "ground_state": {"method": "r²SCAN+rVV10", "program": "our DFT code", "energy_above_hull_meV_per_atom": 9, "magnetic_order": "none"}, "notes_on_the_results": {"notes": ["The supercell has 56 atoms, and its images lie 12.7 Å apart. In that cell, at one mean-value k-point, away from Γ, VASP relaxed four starting distortions with PBEsol, in which none bound the hole, and then the likeliest of them with r²SCAN+rVV10. In r²SCAN+rVV10, at that k-point, the undistorted cell's highest filled orbital is 63% on I and 33% on Ag, counting only what lies within spheres about the atoms.", "No self-trapped hole was found. From the likeliest starting structure it spread too far to count as localised in both functionals, even when the forces that it exerts on the atoms were artificially increased. So the trapping energy is given as 0. A large polaron, wider than the cell, isn't ruled out.", "Another form of this crystal is 4 meV per atom lower, so this one may be unstable to a distortion that this supercell can't hold."]}, "run_times": {"this_property": ["Our DFT code, r²SCAN single point, 2 runs (7 atoms): 8 s (36 k-points) and 16 s (150 k-points) on 4 vCPUs (AMD EPYC).", "Our DFT code, r²SCAN single point with band energies, 2 runs (7 atoms, 36 k-points): 8 s (bands at 3 k-points) and 19 s (bands at 46 k-points) on 4 vCPUs (AMD EPYC).", "Our DFT code, r²SCAN DFPT Γ-point phonons, permittivity and Born charges with their ground state (7 atoms, 5×5×5 k-mesh, further k-points of its own for the field's response): 60 s on 16 vCPUs (Intel Xeon).", "pydefect, finite-size charge corrections: 3 s on 4 vCPUs (Intel Xeon)."]}}